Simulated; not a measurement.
{"formula": "Li2RuCdH6", "space_group": "Cm", "property": "effective masses", "method": {"name": "r²SCAN without spin–orbit coupling or phonons, as the bare bands' conductivity masses, averaged over each edge's carriers at 300 K", "program": "The DFT code and BoltzTraP2 26.3.1"}, "notes": ["A carrier's mass is the harmonic mean over directions.", "The distance to the next band is the least at one k-point, among the states within 0.1 eV of the edge.", "Coordinates of k are in the reciprocal axes of the conventional cell.", "The remaining notes are on the crystal's structure and ground state.", "The gap in r²SCAN is typically 20 to 30% too narrow, by our tests."], "caution": "Some of these results are doubtful; see the notes after them.", "structure": {"cell": {"a": 6.802, "b": 7.788, "c": 5.23, "beta": 104.77}, "sites": [["Li", "4b", 0, 0.2472, 0], ["Ru", "2a", 0.2514, 0, 0.9943], ["Cd", "2a", 0.2868, 0, 0.5062], ["H", "2a", 0.0101, 0, 0.0269], ["H", "2a", 0.5004, 0, 0.9885], ["H", "4b", 0.1738, 0.1586, 0.768], ["H", "4b", 0.3019, 0.1736, 0.1995]], "relaxed_in": "r²SCAN", "starting_structure": "a calculated one from the Alexandria database"}, "values": {"electron_mass_mₑ": 0.89, "electron_masses_by_direction_mₑ": {"at 2° from the normal to the ab plane": 0.51, "along b": 1.1, "at 2° from a": 1.9}, "electron_density_of_states_mass_mₑ": 2.1, "effective_density_of_conduction_states_at_300_K_per_cm3": 7.9e+19, "conduction_bottom_at": "zone-boundary point k = (1, 0, −0.5)", "distance_to_the_next_conduction_band_eV": 0.21, "hole_mass_mₑ": 3.6, "hole_masses_by_direction_mₑ": {"at 5° from c": 1.4, "along b": 15, "at 5° from the normal to the bc plane": 27}, "hole_density_of_states_mass_mₑ": 6.9, "effective_density_of_valence_states_at_300_K_per_cm3": 4.5e+20, "valence_top_at": "Γ", "distance_to_the_next_valence_band_eV": 0.31}, "ground_state": {"method": "r²SCAN", "program": "dft", "energy_above_hull_meV_per_atom": 15, "magnetic_order": "none"}, "notes_on_the_results": {"notes": ["HSE06 puts the conduction bottom at zone-boundary point k = (0.5, 0.5, −0.5), so the electrons' masses may differ from these.", "The remaining notes are on the crystal's structure and ground state.", "The crystal's relaxation began in space group P1 with 10 atoms in the primitive cell, and ended within 0.03 Å of the higher symmetry of space group Cm."], "on_the_method": {"known_error": "We have no test on bands as narrow as its holes', whose masses depend strongly on the functional, and whose real carriers often hop as small polarons."}}, "run_times": {"this_property": ["r²SCAN single point with band energies, 5 runs (10 atoms, 75 k-points): from 7 s (bands at 212 k-points) to 13 s (bands at 320 k-points) on 16 vCPUs, summing to 53 s.", "BoltzTraP2, band interpolation and Boltzmann transport (10 atoms, 4 bands, 741 irreducible k-points): 12 s on 4 vCPUs (AMD EPYC).", "Together these used 15 vCPU-minutes."]}}